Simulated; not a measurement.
{"formula": "CaZnSiO4·H2O", "space_group": "Cc", "property": "infrared spectrum", "method": {"name": "r²SCAN, from the harmonic vibrations at Γ and the Born charges", "program": "dft", "known_error": "In our tests of r²SCAN on 200 measured infrared and Raman lines of 41 crystals, half of the frequencies were within 1.6% and nine in ten within 7%, soft ones worst, but no intensity was compared with a measurement."}, "notes": ["By symmetry, the optical modes are 28A′ + 29A″, seen in both Raman and infrared spectra.", "Only a few kinds of bond are examined in naming a mode's motion, so it may also stretch others.", "The lines are at their harmonic, transverse frequencies. Stability away from Γ wasn't calculated. Intensities are areas, averaged over directions and for a mole of the formula as it's written. A relative one has the largest as 100. Brackets give the direction of the field that is absorbed. Only the main shares of the kinetic energy are given.", "Harmonic stretches of bonds to H lie several per cent above the real ones.", "The remaining notes are on the crystal's structure and ground state.", "The gap in r²SCAN is typically 20 to 30% too narrow, by our tests."], "values": {"infrared_active_lines": 57, "strongest_line_cm-1": 2987, "its_intensity_km_per_mol": 1495, "total_intensity_km_per_mol": 8713, "highest_polar_longitudinal_frequency_cm-1": 3328, "lines": [{"frequency_cm-1": 96, "symmetry": "A″ (∥ b)", "relative_intensity": 0, "raman_active": true, "kinetic_energy": "Zn 68%, O 26%"}, {"frequency_cm-1": 113, "symmetry": "A′ (⊥ b)", "relative_intensity": 0, "raman_active": true, "kinetic_energy": "O 50%, Zn 32%, Ca 15%"}, {"frequency_cm-1": 130, "symmetry": "A″ (∥ b)", "relative_intensity": 0, "raman_active": true, "kinetic_energy": "O 46%, Zn 31%"}, {"frequency_cm-1": 132, "symmetry": "A′ (⊥ b)", "relative_intensity": 0, "raman_active": true, "kinetic_energy": "Zn 57%, O 26%, Ca 16%"}, {"frequency_cm-1": 145, "symmetry": "A′ (⊥ b)", "relative_intensity": 1, "raman_active": true, "kinetic_energy": "Zn 43%, O 36%, Ca 17%"}, {"frequency_cm-1": 157, "symmetry": "A″ (∥ b)", "relative_intensity": 0, "raman_active": true, "kinetic_energy": "O 43%, Ca 40%"}, {"frequency_cm-1": 174, "symmetry": "A′ (⊥ b)", "relative_intensity": 3, "raman_active": true, "kinetic_energy": "O 48%, Zn 35%"}, {"frequency_cm-1": 175, "symmetry": "A″ (∥ b)", "relative_intensity": 2, "raman_active": true, "kinetic_energy": "O 57%, Ca 31%"}, {"frequency_cm-1": 202, "symmetry": "A″ (∥ b)", "relative_intensity": 7, "raman_active": true, "kinetic_energy": "Ca 47%, O 34%"}, {"frequency_cm-1": 209, "symmetry": "A′ (⊥ b)", "relative_intensity": 3, "raman_active": true, "kinetic_energy": "O 74%"}, {"frequency_cm-1": 213, "symmetry": "A″ (∥ b)", "relative_intensity": 0, "raman_active": true, "kinetic_energy": "O 57%, Zn 25%"}, {"frequency_cm-1": 221, "symmetry": "A′ (⊥ b)", "relative_intensity": 0, "raman_active": true, "kinetic_energy": "O 48%, Ca 43%"}, {"frequency_cm-1": 226, "symmetry": "A′ (⊥ b)", "relative_intensity": 2, "raman_active": true, "kinetic_energy": "O 62%, Ca 16%"}, {"frequency_cm-1": 230, "symmetry": "A″ (∥ b)", "relative_intensity": 2, "raman_active": true, "kinetic_energy": "Ca 38%, Zn 33%, O 27%"}, {"frequency_cm-1": 238, "symmetry": "A″ (∥ b)", "relative_intensity": 0, "raman_active": true, "kinetic_energy": "O 79%", "motion": "shifts H₂O groups"}, {"frequency_cm-1": 244, "symmetry": "A′ (⊥ b)", "relative_intensity": 9, "raman_active": true, "kinetic_energy": "O 54%, Ca 33%"}, {"frequency_cm-1": 254, "symmetry": "A′ (⊥ b)", "relative_intensity": 3, "raman_active": true, "kinetic_energy": "O 74%, Ca 17%", "motion": "shifts H₂O groups"}, {"frequency_cm-1": 257, "symmetry": "A″ (∥ b)", "relative_intensity": 2, "raman_active": true, "kinetic_energy": "O 76%, Zn 17%"}, {"frequency_cm-1": 269, "symmetry": "A″ (∥ b)", "relative_intensity": 5, "raman_active": true, "kinetic_energy": "O 62%, Ca 32%"}, {"frequency_cm-1": 282, "symmetry": "A′ (⊥ b)", "relative_intensity": 20, "raman_active": true, "kinetic_energy": "O 45%, Ca 35%"}, {"frequency_cm-1": 292, "symmetry": "A″ (∥ b)", "relative_intensity": 2, "raman_active": true, "kinetic_energy": "O 40%, Zn 33%, Ca 22%"}, {"frequency_cm-1": 315, "symmetry": "A″ (∥ b)", "relative_intensity": 0, "raman_active": true, "kinetic_energy": "O 76%", "motion": "shifts H₂O groups"}, {"frequency_cm-1": 325, "symmetry": "A′ (⊥ b)", "relative_intensity": 7, "raman_active": true, "kinetic_energy": "O 62%, Si 18%"}, {"frequency_cm-1": 344, "symmetry": "A′ (⊥ b)", "relative_intensity": 8, "raman_active": true, "kinetic_energy": "O 68%, Ca 16%"}, {"frequency_cm-1": 351, "symmetry": "A″ (∥ b)", "relative_intensity": 0, "raman_active": true, "kinetic_energy": "O 70%, Si 15%"}, {"frequency_cm-1": 356, "symmetry": "A′ (⊥ b)", "relative_intensity": 0, "raman_active": true, "kinetic_energy": "O 74%", "motion": "shifts H₂O groups"}, {"frequency_cm-1": 387, "symmetry": "A″ (∥ b)", "relative_intensity": 2, "raman_active": true, "kinetic_energy": "O 65%"}, {"frequency_cm-1": 393, "symmetry": "A′ (⊥ b)", "relative_intensity": 1, "raman_active": true, "kinetic_energy": "O 82%, Si 16%", "motion": "bends SiO₄ groups"}, {"frequency_cm-1": 405, "symmetry": "A″ (∥ b)", "relative_intensity": 0, "raman_active": true, "kinetic_energy": "O 81%"}, {"frequency_cm-1": 469, "symmetry": "A′ (⊥ b)", "relative_intensity": 0, "raman_active": true, "kinetic_energy": "O 89%", "motion": "bends SiO₄ groups"}, {"frequency_cm-1": 477, "symmetry": "A″ (∥ b)", "relative_intensity": 0, "raman_active": true, "kinetic_energy": "O 89%", "motion": "bends SiO₄ groups"}, {"frequency_cm-1": 503, "symmetry": "A′ (⊥ b)", "relative_intensity": 9, "raman_active": true, "kinetic_energy": "O 66%, Si 31%", "motion": "bends SiO₄ groups"}, {"frequency_cm-1": 518, "symmetry": "A″ (∥ b)", "relative_intensity": 0, "raman_active": true, "kinetic_energy": "O 68%, Si 28%", "motion": "bends SiO₄ groups"}, {"frequency_cm-1": 528, "symmetry": "A″ (∥ b)", "relative_intensity": 20, "raman_active": true, "kinetic_energy": "O 79%, Si 17%", "motion": "bends SiO₄ groups"}, {"frequency_cm-1": 554, "symmetry": "A′ (⊥ b)", "relative_intensity": 5, "raman_active": true, "kinetic_energy": "O 86%", "motion": "bends SiO₄ groups"}, {"frequency_cm-1": 566, "symmetry": "A′ (⊥ b)", "relative_intensity": 15, "raman_active": true, "kinetic_energy": "O 75%, Si 17%", "motion": "bends SiO₄ groups"}, {"frequency_cm-1": 579, "symmetry": "A″ (∥ b)", "relative_intensity": 0, "raman_active": true, "kinetic_energy": "O 81%, Si 18%", "motion": "bends SiO₄ groups"}, {"frequency_cm-1": 792, "symmetry": "A′ (⊥ b)", "relative_intensity": 5, "raman_active": true, "kinetic_energy": "H 84%", "motion": "turns H₂O groups"}, {"frequency_cm-1": 798, "symmetry": "A″ (∥ b)", "relative_intensity": 4, "raman_active": true, "kinetic_energy": "H 91%", "motion": "turns H₂O groups"}, {"frequency_cm-1": 824, "symmetry": "A′ (⊥ b)", "relative_intensity": 16, "raman_active": true, "kinetic_energy": "H 65%, O 24%", "motion": "turns H₂O groups"}, {"frequency_cm-1": 837, "symmetry": "A″ (∥ b)", "relative_intensity": 16, "raman_active": true, "kinetic_energy": "O 62%, H 19%, Si 18%", "motion": "stretches Si–O"}, {"frequency_cm-1": 847, "symmetry": "A′ (⊥ b)", "relative_intensity": 17, "raman_active": true, "kinetic_energy": "O 53%, H 34%", "motion": "stretches Si–O"}, {"frequency_cm-1": 854, "symmetry": "A″ (∥ b)", "relative_intensity": 2, "raman_active": true, "kinetic_energy": "H 72%, O 20%", "motion": "turns H₂O groups"}, {"frequency_cm-1": 867, "symmetry": "A″ (∥ b)", "relative_intensity": 5, "raman_active": true, "kinetic_energy": "O 81%, Si 16%", "motion": "stretches Si–O"}, {"frequency_cm-1": 870, "symmetry": "A′ (⊥ b)", "relative_intensity": 23, "raman_active": true, "kinetic_energy": "O 75%, Si 20%", "motion": "stretches Si–O"}, {"frequency_cm-1": 904, "symmetry": "A′ (⊥ b)", "relative_intensity": 37, "raman_active": true, "kinetic_energy": "O 57%, Si 35%", "motion": "stretches Si–O antisymmetrically"}, {"frequency_cm-1": 921, "symmetry": "A″ (∥ b)", "relative_intensity": 9, "raman_active": true, "kinetic_energy": "O 58%, Si 37%", "motion": "stretches Si–O antisymmetrically"}, {"frequency_cm-1": 948, "symmetry": "A″ (∥ b)", "relative_intensity": 21, "raman_active": true, "kinetic_energy": "O 55%, Si 41%", "motion": "stretches Si–O antisymmetrically"}, {"frequency_cm-1": 964, "symmetry": "A′ (⊥ b)", "relative_intensity": 13, "raman_active": true, "kinetic_energy": "H 77%", "motion": "turns H₂O groups"}, {"frequency_cm-1": 973, "symmetry": "A′ (⊥ b)", "relative_intensity": 8, "raman_active": true, "kinetic_energy": "O 51%, Si 38%", "motion": "stretches Si–O antisymmetrically"}, {"frequency_cm-1": 1010, "symmetry": "A″ (∥ b)", "relative_intensity": 8, "raman_active": true, "kinetic_energy": "H 92%", "motion": "turns H₂O groups"}, {"frequency_cm-1": 1662, "symmetry": "A′ (⊥ b)", "relative_intensity": 9, "raman_active": true, "kinetic_energy": "H 94%", "motion": "bends H₂O groups"}, {"frequency_cm-1": 1703, "symmetry": "A″ (∥ b)", "relative_intensity": 2, "raman_active": true, "kinetic_energy": "H 94%", "motion": "bends H₂O groups"}, {"frequency_cm-1": 2987, "symmetry": "A′ (⊥ b)", "relative_intensity": 100, "raman_active": true, "kinetic_energy": "H 93%", "motion": "stretches O–H"}, {"frequency_cm-1": 2992, "symmetry": "A″ (∥ b)", "relative_intensity": 50, "raman_active": true, "kinetic_energy": "H 93%", "motion": "stretches O–H"}, {"frequency_cm-1": 3299, "symmetry": "A″ (∥ b)", "relative_intensity": 44, "raman_active": true, "kinetic_energy": "H 94%", "motion": "stretches O–H"}, {"frequency_cm-1": 3307, "symmetry": "A′ (⊥ b)", "relative_intensity": 57, "raman_active": true, "kinetic_energy": "H 94%", "motion": "stretches O–H"}]}, "structure": {"cell": {"a": 5.111, "b": 15.859, "c": 5.413, "beta": 103.27}, "sites": [["Ca", "4a", 0, 0.0726, 0], ["Zn", "4a", 0.1545, 0.2495, 0.3603], ["H", "4a", 0.2994, 0.0826, 0.5793], ["H", "4a", 0.4717, 0.0125, 0.7533], ["Si", "4a", 0.1647, 0.3619, 0.8788], ["O", "4a", 0.2563, 0.4547, 0.8063], ["O", "4a", 0.2809, 0.3405, 0.1774], ["O", "4a", 0.293, 0.0418, 0.7153], ["O", "4a", 0.2911, 0.2927, 0.7068], ["O", "4a", 0.3365, 0.1438, 0.3112]], "relaxed_in": "r²SCAN", "starting_structure": "a measured one from the Crystallography Open Database"}, "ground_state": {"method": "r²SCAN", "program": "dft", "energy_above_hull_meV_per_atom": 0, "magnetic_order": "none"}, "notes_on_the_results": {"notes": ["The Born charges, as means over directions and each element's atoms, are 2.39 for Ca, 2.03 for Zn, 0.68 for H, 3.02 for Si and −1.76 for O. A line's dipole needn't follow from the mean Born charges, since their principal values run from 0.30 to 1.52 for H and from −2.56 to −1.06 for O."]}, "run_times": {"this_property": ["r²SCAN DFPT Γ-point phonons, permittivity and Born charges with their ground state (20 atoms, 48 k-points, further k-points of its own for the field's response): 39 s on 16 vCPUs (AMD EPYC)."]}}